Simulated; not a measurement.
{"formula": "CuHg2AlTe4", "space_group": "Pmn2_1", "property": "point defect", "of": {"defect": "Mg on Cu's site"}, "method": {"name": "HSE06 supercell at one k-point, with the atoms held where r²SCAN+rVV10 left them after a search in PBEsol, and corrected for its size", "program": "VASP 6.6.1, with our DFT code for the band gap and the permittivities, and pydefect 0.10.1 for the correction"}, "notes": ["Charges from +1 to −1 were calculated, in a supercell of 48 atoms whose images lie 10.6 Å apart. There, at one mean-value k-point, away from Γ, VASP relaxed nine defect structures with PBEsol, and then, with r²SCAN+rVV10, the best at each charge that the defect held. A relaxation stops, often at its first step in the second functional, once it is predicted to gain under 4 meV more in the first or 8 meV in the second, and that gain is counted. One that runs out of steps may have up to 50 meV left. The size correction (after Kumagai and Oba) uses a static permittivity of 13.6 to 15.5 by axis, from our DFT code's perturbation theory with r²SCAN. That functional gives this crystal a direct gap of only 0.54 eV, so the permittivity is a rough one, from a coarse k-mesh that avoids the points of high symmetry.", "Only the nearest neighbours are listed, so longer bonds may be left out.", "A shallow level's depth isn't the hybrid's own, since the model takes its mass and permittivity from the study in r²SCAN.", "The remaining notes are on the crystal's structure and ground state.", "The ground state's two gaps alone don't show whether spin–orbit coupling has inverted the bands.", "r²SCAN+rVV10 puts Cu's and Ag's filled d levels too high, so such a compound's gap is typically 0.6 to 1.1 eV too narrow, and can close.", "With spin–orbit coupling a gap in r²SCAN+rVV10 is usually too narrow, unless the bands are inverted, so it needn't be nearer the real one than the gap without."], "caution": "Some of these results are doubtful; see the notes after them.", "values": {"host_band_gap_eV": 1.01, "stable_charges": [1, 0], "transition_levels": [{"charges": "+1/0", "above_valence_band_eV": 1.01, "below_conduction_band_eV": 0.0, "kind": "shallow donor"}]}, "structure": {"cell": {"a": 8.758, "b": 7.67, "c": 7.291}, "sites": [["Cu", "2a", 0, 0.1577, 0], ["Hg", "4b", 0.2475, 0.3282, 0.4918], ["Al", "2a", 0, 0.8324, 0.4999], ["Te", "2a", 0, 0.1446, 0.6475], ["Te", "2a", 0, 0.8524, 0.1398], ["Te", "4b", 0.244, 0.3191, 0.1053]], "relaxed_in": "r²SCAN+rVV10", "starting_structure": "a calculated one from the Alexandria database"}, "ground_state": {"method": "r²SCAN+rVV10", "program": "our DFT code", "energy_above_hull_meV_per_atom": 7, "magnetic_order": "none"}, "notes_on_the_results": {"notes": ["VASP then ran HSE06 on four of the defect's structures and on the perfect cell, with the atoms held. Those are the states that were stable in r²SCAN or might become so, and the hybrid hasn't tested any other charge. The valence-band top is the perfect cell's highest level, moved by r²SCAN's step from its k-point to the true top, and the gap of 1.0 eV is HSE06's by our DFT code. These values leave out spin–orbit coupling, which narrows the ground state's gap by 0.19 eV.", "As the Fermi level rises through the gap, the defect's charge goes from +1 to 0. (+1/0) is shallow: no deeper state of its electron was found, and a hydrogen-like model with a calculated band mass of 0.086 free-electron masses binds it by under 0.01 eV. No negative state was found to be stable in the gap (though the crossing (+1/−1) lies only 0.22 eV inside the conduction band).", "Counting from the valence-band top, the study from r²SCAN+rVV10's energies, in the same gap, has (+1/0) shallow, under 0.01 eV from the conduction-band bottom by a hydrogen-like model.", "At a charge of +1, it has 4 Te at 2.74 to 2.78 Å, where Cu had 4 Te at 2.55 to 2.59 Å.", "At a charge of −1 the extra electrons spread widely from each of the search's usual starting structures that settled in PBEsol, whose conduction band lies too low. So three distorted starting structures were relaxed again at a k-point where that band lies 0.32 eV higher. The lowest structure that kept those electrons localised was relaxed in r²SCAN+rVV10 at the usual k-point, and kept them there too.", "These further numbers aren't settled. Another state at a charge of 0 isn't counted, since some of the charge is in a band. If it is counted, then by HSE06's own states, at +1, 0 and −1, (+1/0) lies 0.59 eV inside the conduction band. The energy of so spread an electron depends on the cell. At its one k-point, the perfect crystal's lowest empty level lies 0.78 eV above the conduction-band bottom, and the electron gains up to 0.09 eV by exchange with itself."], "on_the_method": {"known_error": "Twenty donors' levels were 0.13 eV from measured ones on average, but the eight deeper than 0.1 eV were 0.3 off and the worst 1.2."}}, "run_times": {"this_property": ["Our DFT code, r²SCAN single point, 2 runs (16 atoms): 10 s (24 k-points) and 51 s (96 k-points) on 4 vCPUs.", "Our DFT code, r²SCAN single point with band energies, 2 runs (16 atoms): 12 s (54 k-points, bands at 4 k-points) and 19 s (48 k-points, bands at 74 k-points) on 16 vCPUs (Intel Xeon).", "Our DFT code, r²SCAN single point with band energies (16 atoms, 48 k-points, bands at 4 k-points): 52 s on 4 vCPUs (Intel Xeon Platinum 8488C).", "Our DFT code, HSE06 single point with band energies (16 atoms, 36 k-points, bands at 1 k-point): 3.7 min on 32 vCPUs (Intel Xeon).", "Our DFT code, HSE06 single point (16 atoms, 36 k-points): 1.9 min on 32 vCPUs (Intel Xeon).", "Our DFT code, r²SCAN DFPT permittivity and Born charges with their ground state (16 atoms, 3×3×3 k-mesh): 8.8 min on 16 vCPUs (AMD EPYC).", "Our DFT code, r²SCAN DFPT Γ-point phonons with their ground state (16 atoms, 3×3×3 k-mesh): 1.7 h on 16 vCPUs (AMD EPYC).", "pydefect, finite-size charge corrections, 11 runs: 2 to 4 s each on 4 vCPUs, summing to 28 s.", "Its runs, timed or not, include those on the perfect crystal, and the semilocal search for the defect's structures."]}}